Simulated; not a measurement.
{"formula": "ErYCu2O4", "space_group": "P-3m1", "property": "Bader charges", "method": {"name": "r²SCAN, with Bader's analysis of the density", "program": "our DFT code", "known_error": "In our tests on ten compounds of lanthanides with 4f in the core, our DFT code's charge on the lanthanide was 0.03 to 0.08 e higher than VASP's, and no other element's differed by more."}, "notes": ["A Bader charge is not an oxidation state: in a salt it's usually smaller, and in an alloy it also counts how the atoms share the space.", "Our own script averages the atoms' charges, and gives any maximum of the density on a bond between two like atoms of a non-metal or metalloid to those atoms.", "The remaining notes are on the crystal's structure and ground state.", "Er is calculated as trivalent, with its 4f electrons held in the core, so their moment and levels are left out. Its PAW file is pslibrary's, regenerated with an added f projector that was set by agreement with VASP.", "r²SCAN binds monovalent Cu in oxides too weakly against divalent Cu and the metal, by about 0.1 eV for each Cu atom in our test against measurement. So it makes Cu₂O unstable against CuO and Cu, though the real one is stable.", "r²SCAN puts Cu's and Ag's filled d levels too high, so such a compound's gap is typically 0.8 to 1.5 eV too narrow, and can close."], "values": {"mean_charges_e": {"Er": 2.2, "Y": 2.23, "Cu": 0.55, "O": -1.38}, "mean_basin_volumes_Å3": {"Er": 13.0, "Y": 12.6, "Cu": 19.0, "O": 14.2}}, "structure": {"cell": {"a": 3.503, "c": 11.331}, "sites": [["Er", "1a", 0, 0, 0], ["Y", "1b", 0, 0, 0.5], ["Cu", "2d", "1/3", "2/3", 0.2486], ["O", "2d", "1/3", "2/3", 0.089], ["O", "2d", "1/3", "2/3", 0.4083]], "relaxed_in": "r²SCAN", "starting_structure": "a calculated one from the Open Quantum Materials Database"}, "ground_state": {"method": "r²SCAN", "program": "our DFT code", "energy_above_hull_meV_per_atom": 24, "magnetic_order_without_4f_moments": "none"}, "run_times": {"this_property": ["Our DFT code, r²SCAN single point with Bader charges (8 atoms, 432 k-points): 15 s on 4 vCPUs (Intel Xeon)."]}}